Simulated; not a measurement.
{"formula": "Cs4Ca3InBr12", "space_group": "Im-3m", "property": "effective masses", "method": {"name": "r²SCAN+rVV10 without spin–orbit coupling or phonons, as the bare bands' conductivity masses, averaged over each edge's carriers at 300 K", "program": "The DFT code and BoltzTraP2 26.3.1", "known_error": "We have no test on magnets, whose masses depend strongly on the functional."}, "notes": ["The distance to the next band is the least at one k-point, among the states within 0.1 eV of the edge.", "The masses are averaged over magnetic domains.", "Spin–orbit coupling on its heavy atoms can change the masses markedly.", "The moments are held in their order, which a real crystal may have lost at 300 K. Another order, even of nearly the same energy, can halve or double a heavy mass.", "The calculated cell is nearly 8 copies of a smaller one. That folds the bands, so the next band can be the same one, brought from another wavevector.", "The remaining notes are on the crystal's structure and ground state.", "r²SCAN+rVV10 can choose the wrong magnetic order, or give one to a crystal that really has none."], "caution": "Some of these results are doubtful; see the notes after them.", "values": {"electron_mass_mₑ": 2.2, "electron_density_of_states_mass_mₑ": 2.4, "effective_density_of_conduction_states_at_300_K_per_cm3": 9.2e+19, "distance_to_the_next_conduction_band_of_its_spin_eV": 2.55, "hole_mass_mₑ": 2.2, "hole_density_of_states_mass_mₑ": 3.7, "effective_density_of_valence_states_at_300_K_per_cm3": 1.8e+20, "distance_to_the_next_valence_band_of_its_spin_eV": 2.25}, "structure": {"cell": {"a": 11.331}, "sites": [["Cs", "8c", 0.25, 0.25, 0.25], ["Ca", "6b", 0, 0.5, 0.5], ["In", "2a", 0, 0, 0], ["Br", "12d", 0.25, 0, 0.5], ["Br", "12e", 0.2503, 0, 0]], "relaxed_in": "r²SCAN+rVV10", "starting_structure": "a calculated one from the Alexandria database"}, "ground_state": {"method": "r²SCAN+rVV10", "program": "dft", "energy_above_hull_meV_per_atom": 42, "magnetic_order": "antiferromagnetic", "kind_of_order_is_decided_in_this_method": false}, "notes_on_the_results": {"notes": ["The gap of these bands, 0.36 eV, is well under HSE06's, 0.77, so their edges may be other states than the real ones, or have other shapes.", "The remaining notes are on the crystal's structure and ground state.", "In r²SCAN+rVV10, a gap as narrow as this crystal's is often half the real one, or less."]}, "run_times": {"this_property": ["r²SCAN+rVV10 single point with band energies, 5 runs (40 atoms, 32 k-points, spin-polarised): from 1.8 min (bands at 15 k-points) to 12 min (bands at 320 k-points) on 16 vCPUs (Intel Xeon), summing to 38 min.", "BoltzTraP2, band interpolation and Boltzmann transport (40 atoms, 4 bands, 332 irreducible k-points): 2 s on 4 vCPUs (AMD EPYC).", "Together these used 10 vCPU-hours."]}}